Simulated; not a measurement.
{"formula": "Bi6FeNb3O18", "space_group": "P1", "property": "altermagnetism and spin splitting", "method": {"name": "r²SCAN+U (U = 2.5 eV on Fe)", "program": "dft", "known_error": "Its classing of a given order agreed with a second analysis for all 137 antiferromagnets in our tests, so it is as sure as the calculated order and structure."}, "notes": ["In the calculated order, spins are opposed in all of the Fe–Fe pairs at 5.44 Å and in none at 5.50 Å. The real crystal's pattern can be another.", "The values leave out spin–orbit coupling.", "The remaining notes are on the crystal's structure and ground state.", "In our tests on oxides, the gap in r²SCAN with a U missed measured ones by 0.5 eV on average, and was about as often too wide as too narrow.", "r²SCAN+U can choose the wrong magnetic order, or give one to a crystal that really has none."], "values": {"is_altermagnet": false, "largest_spin_moment_within_a_sphere_μB": 3.88}, "structure": {"cell": {"a": 5.44, "b": 5.501, "c": 13.093, "alpha": 90.2, "beta": 101.65, "gamma": 90.24}, "sites": [["Bi", "1a", 0, 0, 0], ["Bi", "1a", 0.0399, 0.5111, 0.1948], ["Bi", "1a", 0.2661, 0.509, 0.6153], ["Bi", "1a", 0.4432, 0.4691, -0.0043], ["Bi", "1a", 0.5887, 0.99, 0.1997], ["Bi", "1a", 0.7448, 1.0124, 0.6157], ["Fe", "1a", 0.3341, 0.0652, 0.7767], ["Nb", "1a", 0.1676, 0.0591, 0.4279], ["Nb", "1a", 0.6678, 0.561, 0.4285], ["Nb", "1a", 0.8417, 0.5696, 0.7793], ["O", "1a", 0.026, 0.305, 0.7303], ["O", "1a", 0.0282, 0.0651, 0.2878], ["O", "1a", 0.0944, 0.7959, 0.7327], ["O", "1a", 0.247, 0.2742, 0.1003], ["O", "1a", 0.2697, 0.7697, 0.1008], ["O", "1a", 0.329, 0.1111, 0.5989], ["O", "1a", 0.3455, 0.0947, 0.921], ["O", "1a", 0.3699, 0.3777, 0.4253], ["O", "1a", 0.4648, 0.8795, 0.4281], ["O", "1a", 0.5278, 0.3925, 0.7676], ["O", "1a", 0.6435, 0.8851, 0.7673], ["O", "1a", 0.6665, 0.5897, 0.2877], ["O", "1a", 0.6707, 0.6074, 0.5977], ["O", "1a", 0.7505, 0.2745, 0.1006], ["O", "1a", 0.7781, 0.7738, 0.1031], ["O", "1a", 0.9064, 0.3067, 0.468], ["O", "1a", 0.968, 0.5627, 0.9194], ["O", "1a", 0.9698, 0.8057, 0.4714]], "relaxed_in": "r²SCAN+U (U = 2.5 eV on Fe)", "starting_structure": "a calculated one from the Materials Project"}, "ground_state": {"method": "r²SCAN+U", "program": "dft", "energy_above_hull_meV_per_atom": 0, "magnetic_order": "antiferromagnetic"}, "notes_on_the_results": {"notes": ["It isn't an altermagnet, since a translation takes one spin's atoms to the other's, which makes the two spins' bands the same at every k-point. None of the orders that were searched is one."]}}